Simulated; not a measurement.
{"formula": "SrYCuSe3", "space_group": "Pnma", "property": "spin–orbit splittings at the band edges", "method": {"name": "r²SCAN with spin–orbit coupling", "program": "dft", "known_error": "In our tests on 11 semiconductors with no atom heavier than tellurium, r²SCAN's split-off energies were typically 5% under the measured ones (in Carrier and Wei, arXiv:cond-mat/0403409), while its gaps are usually too narrow, and its spin splittings have had only one test against measurement (Sakano et al., arXiv:1205.3005)."}, "notes": ["The bands, and so the gap, were made self-consistent with spin–orbit coupling, with no atom moved.", "The crystal has an inversion, which with time reversal keeps every level twofold, so no band's spins are split.", "The remaining notes are on the crystal's structure and ground state.", "r²SCAN puts Cu's and Ag's filled d levels too high, so such a compound's gap is typically 0.6 to 1.1 eV too narrow, and can close."], "caution": "Some of these results are doubtful; see the notes after them.", "values": {"r²SCAN_gap_without_the_coupling_eV": 1.35, "r²SCAN_gap_with_the_coupling_eV": 1.3, "valence_top_at": "Γ", "conduction_bottom_at": "Γ", "valence_spin_splitting_meV": 0, "valence_spin_splitting_coefficient_α_eV_Å": 0, "conduction_spin_splitting_meV": 0, "conduction_spin_splitting_coefficient_α_eV_Å": 0}, "structure": {"cell": {"a": 10.65, "b": 4.084, "c": 13.552}, "sites": [["Sr", "4c", 0.2287, 0.25, 0.0009], ["Y", "4c", 0.4839, 0.25, 0.2441], ["Cu", "4c", 0.2626, 0.25, 0.7225], ["Se", "4c", 0.0859, 0.25, 0.6084], ["Se", "4c", 0.2369, 0.25, 0.3283], ["Se", "4c", 0.4487, 0.25, 0.6158]], "relaxed_in": "r²SCAN", "starting_structure": "a calculated one from the Open Quantum Materials Database"}, "ground_state": {"method": "r²SCAN", "program": "dft", "energy_above_hull_meV_per_atom": 0, "magnetic_order": "none"}, "notes_on_the_results": {"notes": ["Without the coupling, the valence edge at Γ has three levels within 162 meV. With it, the second pair of levels there lies 77 meV lower than the first, and the third 201 meV lower. The closest fit to one threefold level has a split-off energy of 100 meV. That doesn't count as a value, since without the coupling another level lies only 20 meV beyond them, and may be among those pairs.", "Without the coupling, the conduction edge isn't a threefold level that lies clear of the other bands, so it gets no split-off energy."]}, "run_times": {"this_property": ["r²SCAN+SOC single point with band energies (24 atoms, 20 k-points, with a search for the band edges over many further k-points): 81 s on 16 vCPUs (Intel Xeon)."]}}